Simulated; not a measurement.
{"step": "RhCl(PF3)2* + Al* → Rh(PF3)2* + AlCl*", "face": "Rh(211)", "about": "Part of a network of reactions for the thermal atomic layer deposition of Rh on itself. The slab was cut from the crystal at rev-vdW-DF2's lattice (a = 3.811 Å), and is 8.4 Å thick, with its lowest 50% of atoms held. It has (111) terraces three atoms wide, between (100) steps. In rev-vdW-DF2's tests of this slab with Cl, CO and an adatom, a finer k-mesh than the energies' moved an energy of adsorption by up to 0.02 eV (1.3%), a wider cell (where the site was the same) by 0.006 eV (0.4%), and more held layers by 0.03 eV (1.7%), where the percentages are of those energies' mean size. The clean slab has no moment in rev-vdW-DF2, but r²SCAN+rVV10 has a magnetic state that is 2 meV an atom lower, which isn't used.", "method": "Plane-wave PAW DFT in our DFT code. rev-vdW-DF2 made the structures and vibrations, from starts that learned potentials proposed, and r²SCAN+rVV10, optB88-vdW and RPBE are single points on those structures. optB88-vdW is close kin to rev-vdW-DF2, so their agreement shows little, and RPBE has no dispersion, so it binds large fragments too weakly. A star marks what is adsorbed. Each fragment is alone in its cell on a clean face, where a film that grows is crowded and rough. Energies are electronic, with no zero-point energy unless they say so. The slab is Rh120, with its lowest 60 atoms held, in a cell of 1.78 nm² by 25 Å, with a dipole correction. Its k-mesh is 2×2 shifted for structures and 2×2 shifted for energies, which are extrapolated from a Gaussian smearing of 0.2 eV. Each energy had a search for lower electronic states. rev-vdW-DF2's also tested for a magnet, and the other methods have spin only where it found one. Wavenumbers are with the slab held still, so by the reduced mass the stretch of a bond to one of its atoms is too low, by up to about half where that atom is much the lighter. Reactants and products are each at their lowest found, and apart, from runs that aren't among those timed here. For a metal complex that any cycle doses, a whole silane, H2, O2, O3 and N2O, that is only among the forms in which it lands from the gas. Atoms count as bonded within 1.22 times the sum of their covalent radii plus 0.1 Å, and hollows of different stacking aren't told apart.", "search": "The learned potential PET-MAD began 18 scans and 40 guesses with the bonds half made, and refined the lowest, which it also tried at 24 other places. Another learned potential climbed from 32 copies of the lowest tops. A second search began from a low pose of RhCl(PF3)2* that DFT had relaxed. DFT tried 3 of the lowest paths, and a lower one may exist. Moves between sites and conformers are taken to be faster than the step. One calculator jumped between all these structures, which is the likely cause of any warning on its trajectory's energy.", "known_errors": ["Against 15 barriers of small molecules on Ru, Rh, Ir and NiAl, derived from measurements (three are those of functionals that match molecular beams, one of them RPBE), the mean absolute error was 0.41 eV (46% of the mean size) in rev-vdW-DF2, 0.50 (55%) in r²SCAN+rVV10, 0.35 (39%) in optB88-vdW and 0.16 (18%) in RPBE. On average rev-vdW-DF2 put the 7 from the gas 0.56 eV (77%) too low, the 5 splittings on the surface 0.29 eV (31%) too low and the 3 recombinations 0.28 eV (22%) too high. In rev-vdW-DF2, 29 differences between them of over 0.2 eV (0.87 on average) were 58% off, and 86% had the right sign. So rev-vdW-DF2 missed our pass mark (0.2 eV and 25%, with differences under 50% off and 85% right in sign). RPBE met it. Trends between faces are barely tested. No measured case had a halogen, a precursor or a large ligand, or was on Mo or a silicide.", "In all 26 whole reactions that were checked against tabulated enthalpies (of metal halides, carbonyls and RuO₄), all four methods put the way from the gaseous precursor to the film too far uphill, by a mean 1.6 to 1.9 eV a molecule (47% to 57% of the mean size). Their spread doesn't show this error, and how it's shared among the steps is unknown.", "A random 162 steps were searched again on PET-MAD alone, about three times as hard and from another seed. In rev-vdW-DF2 its top was over 0.1 eV lower (about 14% of a typical barrier) in 24, and that much higher in 11. Only 10 of the lower ones were converged saddles that lead to the products, and those were at most 0.5 eV lower.", "As a test of the program alone, VASP made r²SCAN+rVV10 single points on the same structures for 1099 steps of smaller fragments without spin. Its barriers differed from our DFT code's by a mean 0.004 eV (0.6% of their mean size), and by at most 0.03."], "outcome": "The top is a saddle that was converged on DFT's forces, with a negative curvature along its mode. DFT relaxations from its two sides gave the structures before and after it. Those could stop at 0.05 eV/Å, so either may be a shelf and no true minimum. The Rh–Cl distance is already 2.94 Å in the minimum before this saddle, as such a bond is stretched in the reactant too.", "top_above_the_reactants_eV": {"r²SCAN+rVV10": 0.79, "optB88-vdW": 0.7, "RPBE": 0.73}, "reaction_energy_eV": {"rev-vdW-DF2": -0.51, "r²SCAN+rVV10": -0.51, "optB88-vdW": -0.6, "RPBE": -0.99, "range": "0.48 eV, 74% of their mean size (0.09 eV without RPBE)", "signs": "agree"}, "rates": {"about": "By transition-state theory, at kT/h over the highest in free energy of the top and the two sides, with no tunnelling, diffusion or count of equivalent paths. Where two fragments meet, a constant is per site, and is to be multiplied by both coverages. The adsorbate's atoms vibrate harmonically on a rigid slab, with imaginary modes and those under 50 cm⁻¹ raised to that, which understates the entropy of what is loosely bound.", "°C": [200, 300, 400], "forward": {"rev-vdW-DF2_zero_point_change_to_the_top_eV": -0.02, "rev-vdW-DF2_prefactor_over_the_top_at_300_°C_per_s": "2.0e+12", "log10_rate_constant_per_s": {"rev-vdW-DF2": [4.5, 5.9, 6.9], "r²SCAN+rVV10": [4.0, 5.5, 6.5], "optB88-vdW": [5.1, 6.3, 7.2], "RPBE": [4.7, 6.0, 7.0], "range": [1.1, 0.8, 0.7], "range_without_RPBE": [1.1, 0.8, 0.7]}}, "backward": {"rev-vdW-DF2_zero_point_change_to_the_top_eV": -0.04, "rev-vdW-DF2_prefactor_over_the_top_at_300_°C_per_s": "7.8e+11", "log10_rate_constant_per_s": {"rev-vdW-DF2": [-1.1, 1.2, 2.8], "r²SCAN+rVV10": [-1.6, 0.8, 2.5], "optB88-vdW": [-1.5, 0.9, 2.6], "RPBE": [-6.0, -2.8, -0.6], "range": [4.9, 4.0, 3.4], "range_without_RPBE": [0.5, 0.4, 0.3]}}}, "in_rev-vdW-DF2": {"apart": {"RhCl(PF3)2*": "Rh to 5 Rh; Cl to 3 Rh; P to 1 Rh", "Al*": "Al to 5 Rh", "AlCl*": "Al to 5 Rh", "Rh(PF3)2*": "Rh to 5 Rh"}, "along_the_path": {"before": {"eV_against_the_top_on_the_structures_mesh": -0.46, "parting_Rh1–Cl2_Å": 2.94, "forming_Cl2–Al11_Å": 3.64, "bonded": "Rh to 4 Rh; Cl to 2 Rh; P to 1 Rh; F to 1 Rh; Al to 5 Rh"}, "top": {"eV_against_the_top_on_the_structures_mesh": 0.0, "parting_Rh1–Cl2_Å": 2.84, "forming_Cl2–Al11_Å": 2.58, "bonded": "Rh to 4 Rh; Cl to 1 Rh; P to 2 Rh; F to 1 Rh; Al to 5 Rh"}, "after": {"eV_against_the_top_on_the_structures_mesh": -0.84, "parting_Rh1–Cl2_Å": 5.01, "forming_Cl2–Al11_Å": 2.23, "bonded": "Rh to 5 Rh; Cl to 1 Rh; P to 1 Rh; Al to 5 Rh"}}, "at_the_top": {"bonds_to_the_slab_Å": {"Rh1–Rh(s)": [2.59, 2.68, 2.77, 2.85], "Cl2–Rh(s)": [2.38], "P8–Rh(s)": [2.31, 2.95], "F9–Rh(s)": [2.26], "Al11–Rh(s)": [2.49, 2.51, 2.58, 2.59, 2.61]}, "own_bonds_Å": {"Rh1–P4": 2.16, "F3–P4": 1.58, "P4–F5": 1.59, "P4–F6": 1.58, "Rh1–P8": 2.34, "F7–P8": 1.6, "P8–F9": 1.76, "P8–F10": 1.61, "Cl2–Al11": 2.58}, "bader_charge_e": 0.79, "bader_charges_e": {"Rh1": -0.05, "Cl2": -0.54, "F3": -0.8, "P4": 2.42, "F5": -0.81, "F6": -0.79, "F7": -0.79, "P8": 2.1, "F9": -0.74, "F10": -0.8, "Al11": 1.58}, "work_function_eV": {"clean": 5.14, "with_it": 5.46}, "d_band_centre_of_the_bonded_atoms_when_clean_eV": -1.75, "largest_move_of_a_slab_atom_Å": 0.25, "wavenumbers_cm-1": "88i 24 31 40 52 55 65 89 110 124 132 171 179 185 200 210 214 222 243 274 275 325 344 350 358 411 487 495 734 767 772 814 825", "structure_Å": "Rh1 0.00 0.00 1.04; Cl2 -1.91 1.87 2.00; F3 1.41 -2.38 2.69; P4 0.15 -1.44 2.63; F5 -0.95 -2.59 2.78; F6 0.16 -0.99 4.15; F7 0.79 2.15 3.03; P8 1.60 1.53 1.80; F9 2.74 2.85 2.05; F10 2.63 0.59 2.62; Al11 -1.39 4.00 0.65; Rh(s) -0.50 0.11 -1.50; Rh(s) 1.39 1.86 -0.47; Rh(s) 1.91 -0.80 -0.66; Rh(s) -2.63 -0.36 0.02; Rh(s) -3.24 2.28 0.06; Rh(s) 3.86 0.92 -0.01; Rh(s) 3.27 3.66 0.01; Rh(s) -1.03 2.71 -1.45; Rh(s) -1.57 5.43 -1.40; Rh(s) 0.82 4.51 -0.60; Rh(s) -3.74 4.94 0.04"}}, "notes": ["Whatever has over nine atoms other than H is in a wider cell than the rest. Each energy is taken against its own cell's clean slab.", "Past the top further bonds part, to give Rh(PF3)* + AlCl* + PF3*, so the path doesn't end at the equation's products, and any backward rate follows only from detailed balance."], "doubts": ["Some of these results are doubtful; see the notes after them."], "notes_on_the_results": {"doubts": ["RhCl(PF3)2* is 0.16 eV higher in rev-vdW-DF2 in the lowest pose found with no bond past the usual limit."]}, "run_times": ["a search for a fragment's poses with the learned potential PET-MAD (130 atoms): 2,266 s on 16 vCPUs (AMD EPYC).", "a search for a step's saddles with the learned potential PET-MAD, 2 runs (131 atoms): 2,367 to 3,972 s each on 16 vCPUs (AMD EPYC).", "rev-vdW-DF2 search for a saddle and its ends in our DFT code, with the learned potential PET-MAD choosing the steps, 6 runs (131 atoms): 1,554 to 8,887 s each on 16 vCPUs (AMD EPYC, Intel Xeon).", "rev-vdW-DF2 relaxation of a slab in our DFT code (120 atoms): 124 s on 16 vCPUs (AMD EPYC).", "rev-vdW-DF2 single point on a slab in our DFT code, with a search for lower electronic states, 3 runs (120 to 131 atoms): 351 to 678 s each on 16 vCPUs (AMD EPYC, Intel Xeon).", "r²SCAN+rVV10 single point on a slab in our DFT code, with a search for lower electronic states, 2 runs (120 to 131 atoms): 295 to 577 s each on 16 vCPUs (AMD EPYC, Intel Xeon).", "optB88-vdW single point on a slab in our DFT code, with a search for lower electronic states, 2 runs (120 to 131 atoms): 85 to 208 s each on 16 vCPUs (AMD EPYC, Intel Xeon).", "RPBE single point on a slab in our DFT code, with a search for lower electronic states, 2 runs (120 to 131 atoms): 68 to 174 s each on 16 vCPUs (AMD EPYC, Intel Xeon).", "searches for saddles and their ends with a learned potential, and not DFT (131 atoms): 29 s on one shared H100.", "rev-vdW-DF2 relaxation of a held top in our DFT code, with the learned potential PET-MAD choosing the steps, 2 runs (131 atoms): 402 to 509 s each on 16 vCPUs (Intel Xeon).", "rev-vdW-DF2 force constants of an adsorbate by finite differences in our DFT code, 2 runs (131 atoms): 1,208 to 4,797 s each on 16 vCPUs (AMD EPYC, Intel Xeon)."]}